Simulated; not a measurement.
{"series": "Ions by the loss of Me from AlMeIₙ, in the gas", "what_changes": "the number of I ligands, n", "about": "These values are gathered from the members' own records, and the series may have further members that aren't given here. A pair of members is compared in the methods that have both. The methods disagree on it if two put it in opposite orders, each by more than any stated margin, and it's otherwise too close to tell if one is within that margin. Signs are counted likewise. A percentage is null where the mean size is within the margin. Agreement between methods doesn't show that they're right.", "quantities": [{"quantity": "the threshold at 0 K of dissociative attachment, with the electron on what is lost, in eV", "methods_and_checks": ["A threshold is the least energy that an electron has to bring for the parts at rest, with no barrier or resonance calculated, and a negative one means that the step gives out energy. Single points in PySCF, in a triple-zeta basis with diffuse functions (quadruple zeta for CCSD(T)), on ωB97X-D3(BJ) structures, with a shared spin–orbit shift and, unless the value is vertical, zero-point energy. A member may never have been made. Each ion has the lowest form that any start reached. Other isomers weren't searched for, and may lie lower. Thresholds of attachment aren't checked against measurements."], "members": [{"member": "e⁻ + AlMe → Al + CH3⁻", "ωB97M-V": 3.07, "PBE0-D3(BJ)": 3.01, "r²SCAN-D4": 2.93, "B2GP-PLYP-D3(BJ)": 3.01, "CCSD(T)": 2.99}, {"member": "e⁻ + AlMeI → AlI + CH3⁻", "ωB97M-V": 1.35, "PBE0-D3(BJ)": 1.7, "r²SCAN-D4": 1.78, "B2GP-PLYP-D3(BJ)": 1.53, "CCSD(T)": 1.43}, {"member": "e⁻ + AlMeI2 → AlI2 + CH3⁻", "ωB97M-V": 3.44, "PBE0-D3(BJ)": 3.34, "r²SCAN-D4": 3.25, "B2GP-PLYP-D3(BJ)": 3.36, "CCSD(T)": 3.36}], "agreement": {"margin": 0.05, "all methods": {"on_each_member's_sign": {"agree": 3, "disagree": 0}, "on_each_pair's_order": {"agree": 3, "disagree": 0}}, "PBE0-D3(BJ) against ωB97M-V": {"on_each_member's_sign": {"agree": 3, "disagree": 0}, "on_each_pair's_order": {"agree": 3, "disagree": 0}, "mean_difference": 0.0633, "mean_absolute_difference_as_percent_of_the_mean_size": 6.5, "mean_absolute_difference_in_changes_between_members_as_percent_of_their_mean_size": 21.5}, "r²SCAN-D4 against ωB97M-V": {"on_each_member's_sign": {"agree": 3, "disagree": 0}, "on_each_pair's_order": {"agree": 3, "disagree": 0}, "mean_difference": 0.0333, "mean_absolute_difference_as_percent_of_the_mean_size": 9.7, "mean_absolute_difference_in_changes_between_members_as_percent_of_their_mean_size": 29.7}, "B2GP-PLYP-D3(BJ) against ωB97M-V": {"on_each_member's_sign": {"agree": 3, "disagree": 0}, "on_each_pair's_order": {"agree": 3, "disagree": 0}, "mean_difference": 0.0133, "mean_absolute_difference_as_percent_of_the_mean_size": 4.1, "mean_absolute_difference_in_changes_between_members_as_percent_of_their_mean_size": 12.4}, "CCSD(T) against ωB97M-V": {"on_each_member's_sign": {"agree": 3, "disagree": 0}, "on_each_pair's_order": {"agree": 3, "disagree": 0}, "mean_difference": -0.0267, "mean_absolute_difference_as_percent_of_the_mean_size": 3.1, "mean_absolute_difference_in_changes_between_members_as_percent_of_their_mean_size": 7.7}}}, {"quantity": "the threshold at 0 K of dissociative ionisation, in eV", "methods_and_checks": ["A threshold is the least energy that an electron has to bring for the parts at rest, with no barrier or resonance calculated, and a negative one means that the step gives out energy. Single points in PySCF, in a triple-zeta basis with diffuse functions (quadruple zeta for CCSD(T)), on ωB97X-D3(BJ) structures, with a shared spin–orbit shift and, unless the value is vertical, zero-point energy. A member may never have been made. Each ion has the lowest form that any start reached. Other isomers weren't searched for, and may lie lower. The check that follows covers only the members that are marked as within it. On 16 measured thresholds of dissociative ionisation (of halomethanes, three hydrides and three carbonyls), ωB97M-V is off by a mean of 0.25 eV (2.1%), which passes the limit of 3% that was set beforehand, as do its trends."], "members": [{"member": "e⁻ + AlMe → Al⁺ + CH3 + 2 e⁻", "ωB97M-V": 8.78, "PBE0-D3(BJ)": 9.02, "r²SCAN-D4": 8.96, "B2GP-PLYP-D3(BJ)": 8.85, "CCSD(T)": 9.01}, {"member": "e⁻ + AlMeI → AlI⁺ + CH3 + 2 e⁻", "ωB97M-V": 10.17, "PBE0-D3(BJ)": 10.25, "r²SCAN-D4": 10.15, "B2GP-PLYP-D3(BJ)": 10.11, "CCSD(T)": 10.21}, {"member": "e⁻ + AlMeI2 → AlI2⁺ + CH3 + 2 e⁻", "ωB97M-V": 10.64, "PBE0-D3(BJ)": 10.54, "r²SCAN-D4": 10.42, "B2GP-PLYP-D3(BJ)": 10.43, "CCSD(T)": 10.56}], "agreement": {"margin": 0.05, "all methods": {"on_each_member's_sign": {"agree": 3, "disagree": 0}, "on_each_pair's_order": {"agree": 3, "disagree": 0}}, "PBE0-D3(BJ) against ωB97M-V": {"on_each_member's_sign": {"agree": 3, "disagree": 0}, "on_each_pair's_order": {"agree": 3, "disagree": 0}, "mean_difference": 0.0733, "mean_absolute_difference_as_percent_of_the_mean_size": 1.4, "mean_absolute_difference_in_changes_between_members_as_percent_of_their_mean_size": 18.3}, "r²SCAN-D4 against ωB97M-V": {"on_each_member's_sign": {"agree": 3, "disagree": 0}, "on_each_pair's_order": {"agree": 3, "disagree": 0}, "mean_difference": -0.02, "mean_absolute_difference_as_percent_of_the_mean_size": 1.4, "mean_absolute_difference_in_changes_between_members_as_percent_of_their_mean_size": 21.5}, "B2GP-PLYP-D3(BJ) against ωB97M-V": {"on_each_member's_sign": {"agree": 3, "disagree": 0}, "on_each_pair's_order": {"agree": 3, "disagree": 0}, "mean_difference": -0.0667, "mean_absolute_difference_as_percent_of_the_mean_size": 1.1, "mean_absolute_difference_in_changes_between_members_as_percent_of_their_mean_size": 15.1}, "CCSD(T) against ωB97M-V": {"on_each_member's_sign": {"agree": 3, "disagree": 0}, "on_each_pair's_order": {"agree": 3, "disagree": 0}, "mean_difference": 0.0633, "mean_absolute_difference_as_percent_of_the_mean_size": 1.2, "mean_absolute_difference_in_changes_between_members_as_percent_of_their_mean_size": 16.7}}}, {"quantity": "the threshold at 0 K of dissociative attachment, with the electron on what remains, in eV", "methods_and_checks": ["A threshold is the least energy that an electron has to bring for the parts at rest, with no barrier or resonance calculated, and a negative one means that the step gives out energy. Single points in PySCF, in a triple-zeta basis with diffuse functions (quadruple zeta for CCSD(T)), on ωB97X-D3(BJ) structures, with a shared spin–orbit shift and, unless the value is vertical, zero-point energy. A member may never have been made. Each ion has the lowest form that any start reached. Other isomers weren't searched for, and may lie lower. Thresholds of attachment aren't checked against measurements."], "members": [{"member": "e⁻ + AlMe → Al⁻ + CH3", "ωB97M-V": 2.8, "PBE0-D3(BJ)": 2.43, "r²SCAN-D4": 2.22, "B2GP-PLYP-D3(BJ)": 2.66, "CCSD(T)": 2.61}, {"member": "e⁻ + AlMeI → AlI⁻ + CH3", "ωB97M-V": 1.05, "PBE0-D3(BJ)": 1.03, "r²SCAN-D4": 1.01, "B2GP-PLYP-D3(BJ)": 1.07, "CCSD(T)": 0.99}, {"member": "e⁻ + AlMeI2 → AlI2⁻ + CH3", "ωB97M-V": 0.73, "PBE0-D3(BJ)": 0.73, "r²SCAN-D4": 0.71, "B2GP-PLYP-D3(BJ)": 0.77, "CCSD(T)": 0.76}], "agreement": {"margin": 0.05, "all methods": {"on_each_member's_sign": {"agree": 3, "disagree": 0}, "on_each_pair's_order": {"agree": 3, "disagree": 0}}, "PBE0-D3(BJ) against ωB97M-V": {"on_each_member's_sign": {"agree": 3, "disagree": 0}, "on_each_pair's_order": {"agree": 3, "disagree": 0}, "mean_difference": -0.13, "mean_absolute_difference_as_percent_of_the_mean_size": 8.5, "mean_absolute_difference_in_changes_between_members_as_percent_of_their_mean_size": 17.9}, "r²SCAN-D4 against ωB97M-V": {"on_each_member's_sign": {"agree": 3, "disagree": 0}, "on_each_pair's_order": {"agree": 3, "disagree": 0}, "mean_difference": -0.213, "mean_absolute_difference_as_percent_of_the_mean_size": 14.0, "mean_absolute_difference_in_changes_between_members_as_percent_of_their_mean_size": 27.1}, "B2GP-PLYP-D3(BJ) against ωB97M-V": {"on_each_member's_sign": {"agree": 3, "disagree": 0}, "on_each_pair's_order": {"agree": 3, "disagree": 0}, "mean_difference": -0.0267, "mean_absolute_difference_as_percent_of_the_mean_size": 4.4, "mean_absolute_difference_in_changes_between_members_as_percent_of_their_mean_size": 8.7}, "CCSD(T) against ωB97M-V": {"on_each_member's_sign": {"agree": 3, "disagree": 0}, "on_each_pair's_order": {"agree": 3, "disagree": 0}, "mean_difference": -0.0733, "mean_absolute_difference_as_percent_of_the_mean_size": 6.1, "mean_absolute_difference_in_changes_between_members_as_percent_of_their_mean_size": 10.6}}}]}